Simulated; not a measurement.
{"formula": "Sr3ScCrO6", "space_group": "R-3c", "property": "Raman spectrum", "method": {"name": "harmonic modes at Γ, from force constants by displacements in r²SCAN+U, and Raman tensors by perturbation theory in PBEsol, with Placzek's formula for a powder's areas at 532 nm and 300 K, off resonance", "program": "The DFT code, with our own scripts for the modes, their symmetries and their areas", "known_error": "In our tests on 11 magnets with a gap, ten of them with a U, half of 62 measured Raman lines were met within 1.2%, and nine in ten within 3.8%."}, "notes": ["Strongest means of largest area. Widths aren't calculated, and a narrow line may stand taller.", "At third order the DFT code takes a magnet only in a GGA without a U, whose gap is usually far too narrow, and the response may then be several times too large. So the lines' areas, the permittivity and any longitudinal frequency are unsettled, and nothing that rests on them counts as a value.", "Only a few kinds of bond are examined in naming a mode's motion, so it may also stretch others.", "Scattering by magnons is left out.", "The remaining notes are on the crystal's structure and ground state.", "In our tests on oxides, the gap in r²SCAN with a U missed measured ones by 0.5 eV on average, and was about as often too wide as too narrow.", "r²SCAN+U can choose the wrong magnetic order, or give one to a crystal that really has none."], "caution": "Some of these results are doubtful; see the notes after them.", "structure": {"cell": {"a": 9.696, "c": 10.926}, "sites": [["Sr", "18e", 0.3659, 0, 0.25], ["Sc", "6a", 0, 0, 0.25], ["Cr", "6b", 0, 0, 0], ["O", "36f", 0.0194, 0.1698, 0.3846]], "relaxed_in": "r²SCAN+U (U = 1 eV on Cr)", "starting_structure": "a calculated one from the Materials Cloud three-dimensional crystals database, as copied in the data set Massive Atomic Diversity"}, "values": {"lines_allowed_by_symmetry": 14, "strongest_line_cm-1": null, "strongest_line_percent_of_area": null, "strongest_line_efficiency_1e-9_per_cm_per_sr": null, "total_efficiency_1e-9_per_cm_per_sr": null, "lines": [{"frequency_cm-1": 123, "symmetry": "Eg", "area_percent_of_strongest": null, "kinetic_energy_and_motion": "Sr 95%"}, {"frequency_cm-1": 130, "symmetry": "A1g", "area_percent_of_strongest": null, "kinetic_energy_and_motion": "Sr 100%"}, {"frequency_cm-1": 149, "symmetry": "Eg", "area_percent_of_strongest": null, "kinetic_energy_and_motion": "Sr 87%"}, {"frequency_cm-1": 169, "symmetry": "Eg", "area_percent_of_strongest": null, "kinetic_energy_and_motion": "Sr 71%, Sc 15%"}, {"frequency_cm-1": 217, "symmetry": "A1g", "area_percent_of_strongest": null, "kinetic_energy_and_motion": "O 100%"}, {"frequency_cm-1": 224, "symmetry": "Eg", "area_percent_of_strongest": null, "kinetic_energy_and_motion": "O 43%, Sr 40%, Sc 16%"}, {"frequency_cm-1": 276, "symmetry": "Eg", "area_percent_of_strongest": null, "kinetic_energy_and_motion": "O 95%"}, {"frequency_cm-1": 357, "symmetry": "Eg", "area_percent_of_strongest": null, "kinetic_energy_and_motion": "O 53%, Sc 45%; stretches Sc–O"}, {"frequency_cm-1": 379, "symmetry": "Eg", "area_percent_of_strongest": null, "kinetic_energy_and_motion": "O 97%"}, {"frequency_cm-1": 408, "symmetry": "Eg", "area_percent_of_strongest": null, "kinetic_energy_and_motion": "O 99%"}, {"frequency_cm-1": 488, "symmetry": "Eg", "area_percent_of_strongest": null, "kinetic_energy_and_motion": "O 100%; stretches Cr–O"}, {"frequency_cm-1": 512, "symmetry": "A1g", "area_percent_of_strongest": null, "kinetic_energy_and_motion": "O 100%; stretches Sc–O"}, {"frequency_cm-1": 532, "symmetry": "Eg", "area_percent_of_strongest": null, "kinetic_energy_and_motion": "O 94%; stretches Cr–O"}, {"frequency_cm-1": 621, "symmetry": "A1g", "area_percent_of_strongest": null, "kinetic_energy_and_motion": "O 100%; stretches Cr–O"}], "optical_modes_by_where_symmetry_allows_them": {"Raman": "4A1g + 10Eg", "infrared": "6A2u + 11Eu", "neither Raman nor infrared": "5A1u + 6A2g"}, "mean_electronic_permittivity_in_PBEsol": null}, "ground_state": {"method": "r²SCAN+U", "program": "dft", "energy_above_hull_meV_per_atom": 0, "magnetic_order": "antiferromagnetic"}, "notes_on_the_results": {"notes": ["By the unsettled areas, the line of largest area, at 512 cm⁻¹ and of symmetry A1g, has an efficiency of 964 × 10⁻⁹ per cm and steradian, and 70% of the area of all the lines. Together, they have 1376 × 10⁻⁹ per cm and steradian.", "In the vibration at 512 cm⁻¹, with the largest move of an atom taken as 0.1 Å, the first-order changes of length include +0.04 Å for Cr–O (2.01 Å long), −0.09 Å for Sc–O (2.14 Å long) and −0.03 to +0.10 Å for Sr–O (2.48 to 2.72 Å long, and changing most at 2.65).", "With a least direct gap of only 1.71 eV in PBEsol, the Raman strengths are rough, and in our test a gap of 1.2 eV gave ZnO the wrong strongest line. They grow fast as a gap narrows, so any error in the gap shows in them, and a laser of 2.33 eV that is near the real gap, or above it, gives other strengths, by resonance.", "A separate calculation of its harmonic spectrum, by frozen waves, found no imaginary mode at its own wavevectors."]}, "run_times": {"this_property": ["r²SCAN+U finite-difference Γ-point phonons with their ground state (22 atoms, 54 k-points, spin-polarised): 13 min on 16 vCPUs (AMD EPYC).", "PBEsol single point (22 atoms, 54 k-points, spin-polarised): 18 s on 4 vCPUs (AMD EPYC).", "PBEsol single point (22 atoms, 128 k-points, spin-polarised): 15 s on 16 vCPUs (AMD EPYC).", "PBEsol DFPT Raman tensors and χ⁽²⁾ with their ground state (22 atoms, 4×4×4 k-mesh, 4×4×4 k-mesh for the field's response in a reduced basis, spin-polarised): 16 min on 16 vCPUs (AMD EPYC).", "PBEsol single point with band energies, 2 runs (22 atoms, 128 k-points, spin-polarised): 18 s (bands at 55 k-points) and 24 s (bands at 60 k-points) on 16 vCPUs (AMD EPYC).", "Together these used 8.0 vCPU-hours."]}}